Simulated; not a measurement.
{"material": "amorphous SiO₂/largely crystalline HfO₂ with an oxide layer of 50% Be and 50% Sn", "family": "dipole layers between amorphous silica and largely crystalline hafnia", "design": {"dopant": "Sn", "codopant": "Be", "share": 50}, "added_cations_1e14_per_cm2": {"Be": 3.63, "Sn": 3.63}, "method": "Learned potentials made this structure. NEP89 quenched the two films, and PET-MAD relaxed them, and then, with every mass set to 25 u, melted the middle of the stack at 5000 K, held it at 3200 K for 4.5 ps, cooled it to 1400 K in 9 ps and then to 100 K, and relaxed it. r²SCAN at 500 eV (PAW, Γ point, dipole correction) then relaxed it for up to 12 steps, towards 0.12 eV/Å. Atoms tagged 0 stayed where the potentials put them, and those tagged 2 moved as one body. The undoped stacks' and crystalline oxides' values were calculated beforehand in the DFT code, with the same PAW files. A threshold shift is the vacuum step of a blank, which is the same stack with a layer of HfO₂, less this stack's.", "check_against_measurements": "This method missed its check: for six elements, differences between mean shifts were 0.32 V off, where 0.25 was allowed and predicting no change gives 0.44. That supports a large change's direction, and not its size. The other quantities are unchecked. No measured shift was compared for Be. No measured shift was compared for Sn.", "limits": "There is no silicon channel, gate metal or fixed charge, and the layer was put at the interface by hand. The potentials have no explicit long-range electrostatics. PET-MAD's energies favour large dipoles more than r²SCAN's do, so it probably exaggerates differences between layers. The slab's free faces can set its gap. The melt's height is fixed by an assumed volume for each oxide, which the added thickness mostly repeats.", "note": "This is one small glass. Its step scatters from glass to glass by 0.6 to 1.2 V, depending on the layer, so only the mean of many is a prediction. A state's shares are as the DFT code divides it among the atoms, and another division would give other shares.", "zero_of_the_shifts": "The blank only adds HfO₂ to HfO₂, which should shift nothing, yet its vacuum step lies 0.26 ± 0.05 V from that of the stack with no layer, for an unknown cause. So the zero of these shifts is unsure by about that much, and those from the blank were mostly more negative than the measured ones.", "threshold_shift_of_all_cells_V": {"mean": -0.002, "standard_error": 0.074, "cells": 120, "mean_from_the_stack_with_no_layer": 0.257}, "left_out_of_the_mean_because": "the gap was under 0.2 eV", "r2SCAN": {"vacuum_step_hafnia_less_silica_eV": -0.989, "slab_gap_eV": 0.022, "highest_filled_state_shares": {"O": 0.68, "Si": 0.03, "Hf": 0.01, "Sn": 0.29, "Be": 0.0}, "lowest_empty_state_shares": {"O": 0.94, "Si": 0.01, "Hf": 0.03, "Sn": 0.02, "Be": 0.0}, "threshold_shift_V": -0.531, "largest_force_left_eV_per_angstrom": 0.111, "dopants": {"Be": {"effective_coordination_number": 3.15, "oxygen_bond_angstrom": 1.586, "share_of_its_oxygens_on_Si": 0.54, "share_of_its_oxygens_on_Hf": 0.62}, "Sn": {"effective_coordination_number": 4.15, "oxygen_bond_angstrom": 2.012, "share_of_its_oxygens_on_Si": 0.53, "share_of_its_oxygens_on_Hf": 0.53}}, "Si_O_Si_bridges": 38, "oxygens_on_one_Si": 20, "O_O_bonds": 0}, "structure_from_the_learned_potentials": {"cell_angstrom": [10.5, 10.5, 29.0], "elements": "O Si O Si O O O Si O O Si Si O O Si Si O Si O Si O O O O O O Si O O Si Si O Si O O O O O O O O O Si O Si Si Si Si O O O O O O O O Si Si O O O O Si Si O O Si O O O O Si O O Hf O Hf O O O O O O O Hf Hf O Hf O O O O O O O O O O O Hf O Hf O O O Hf Hf O Hf O Hf O O O O Hf O O O O O Hf Hf Hf O Hf O Hf O O O O O Hf Hf O Hf Hf Hf O Hf O Hf O O O Sn Sn O O O O O Sn Be Be Sn O O Be O O O Be", "tags": "10011010111001110001011000111001110010000001100101111000100010110011111012112111111111122212211122222221211122212221212122211111222121122221112211111111111111111111", "positions_angstrom": [[6.212, 2.238, 12.859], [8.084, 5.656, 6.834], [2.458, 1.23, 8.03], [2.745, 3.543, 11.624], [4.092, 6.545, 10.262], [4.621, 7.228, 5.739], [2.273, 2.976, 10.137], [8.967, 0.831, 7.418], [3.36, 7.557, 12.724], [3.526, 5.514, 15.497], [2.126, 6.046, 16.067], [7.81, 8.662, 7.035], [7.625, 8.585, 8.668], [6.563, 9.073, 16.067], [2.956, 6.617, 11.503], [7.814, 8.525, 10.285], [8.011, 5.58, 8.462], [2.859, 3.557, 6.001], [8.404, 7.239, 6.507], [0.294, 0.022, 12.739], [5.014, 1.647, 7.476], [8.699, 7.692, 14.229], [8.968, 3.204, 12.712], [6.356, 9.006, 6.403], [0.539, 3.223, 8.198], [4.599, 8.04, 8.202], [5.846, 2.946, 11.379], [9.33, 4.773, 10.755], [6.443, 6.512, 15.004], [5.016, 5.669, 6.153], [3.93, 6.607, 8.628], [6.602, 8.971, 11.216], [1.205, 7.402, 9.407], [2.494, 5.122, 11.767], [9.648, 1.973, 6.469], [4.716, 5.544, 7.731], [9.171, 9.34, 10.608], [10.43, 6.488, 9.186], [6.643, 5.344, 6.069], [5.637, 10.237, 8.992], [2.336, 6.854, 8.386], [2.965, 3.714, 7.612], [6.07, 1.26, 8.623], [6.916, 4.099, 11.17], [5.62, 7.878, 15.535], [10.417, 3.417, 6.68], [4.815, 8.59, 6.673], [8.049, 6.279, 14.431], [9.85, 0.458, 8.712], [8.17, 6.988, 10.602], [1.102, 4.846, 16.436], [1.367, 6.939, 14.973], [1.627, 7.311, 10.934], [3.967, 4.629, 5.406], [7.546, 1.38, 7.976], [0.984, 8.976, 9.278], [5.399, 2.147, 14.444], [3.644, 0.997, 6.888], [3.87, 9.921, 6.458], [9.304, 4.615, 6.449], [4.362, 3.427, 11.543], [1.226, 3.705, 5.697], [8.997, 5.949, 9.708], [8.29, 4.451, 11.959], [8.76, 9.914, 6.63], [3.258, 1.998, 5.641], [10.432, 10.038, 9.907], [5.064, 7.167, 16.945], [5.97, 2.033, 10.052], [7.85, 5.577, 12.99], [2.131, 2.888, 12.891], [2.073, 2.758, 8.564], [1.748, 2.354, 15.848], [3.338, 8.961, 21.772], [8.524, 3.742, 18.385], [8.704, 7.678, 20.072], [1.585, 7.847, 22.058], [3.71, 4.679, 18.01], [5.296, 10.105, 19.883], [8.568, 2.302, 19.966], [10.139, 8.075, 18.184], [9.575, 5.395, 17.76], [5.989, 0.293, 17.664], [8.88, 5.263, 15.351], [3.432, 0.689, 19.504], [3.06, 6.23, 19.265], [5.109, 2.241, 19.96], [10.336, 10.434, 23.161], [8.585, 4.031, 23.587], [5.084, 4.031, 23.594], [0.382, 0.27, 17.658], [8.587, 1.225, 23.536], [1.588, 9.285, 23.584], [1.525, 10.282, 19.711], [7.492, 2.158, 17.679], [7.239, 7.999, 18.313], [10.335, 8.961, 21.771], [8.584, 9.283, 23.587], [5.085, 6.474, 23.537], [3.337, 5.181, 23.163], [10.333, 1.184, 21.576], [3.338, 10.43, 23.163], [1.583, 6.475, 23.53], [10.367, 2.806, 18.095], [1.582, 1.227, 23.533], [10.446, 1.185, 19.414], [10.294, 6.381, 19.393], [6.68, 1.164, 14.937], [6.836, 10.432, 23.163], [3.338, 3.711, 21.772], [8.584, 2.596, 22.061], [9.332, 9.838, 15.593], [6.832, 3.712, 21.773], [3.337, 1.184, 21.581], [5.086, 9.282, 23.59], [1.448, 9.019, 18.006], [6.83, 6.435, 21.581], [1.214, 0.837, 13.798], [6.833, 8.963, 21.771], [1.46, 5.02, 19.315], [10.335, 6.433, 21.576], [8.584, 7.846, 22.06], [6.834, 5.18, 23.165], [5.418, 8.936, 18.162], [2.299, 7.001, 17.449], [0.516, 0.811, 15.754], [4.353, 8.56, 14.825], [5.153, 5.035, 16.545], [1.588, 4.033, 23.586], [3.337, 6.434, 21.579], [5.089, 1.225, 23.539], [5.57, 3.52, 15.29], [8.587, 6.472, 23.53], [1.912, 3.324, 17.86], [7.78, 0.303, 16.592], [10.337, 3.709, 21.771], [5.086, 7.844, 22.062], [1.587, 2.595, 22.059], [10.337, 5.181, 23.16], [6.658, 4.936, 18.044], [6.695, 1.153, 19.404], [3.446, 9.422, 18.256], [5.085, 2.594, 22.063], [6.834, 1.186, 21.579], [3.189, 1.841, 17.971], [3.95, 1.581, 14.292], [8.268, 1.792, 13.806], [4.775, 9.608, 10.701], [1.591, 2.349, 19.913], [0.707, 0.235, 11.171], [1.608, 7.577, 19.874], [9.168, 1.819, 15.575], [0.503, 9.008, 13.398], [6.993, 6.375, 19.467], [9.63, 8.79, 14.493], [8.673, 8.667, 18.751], [2.411, 8.457, 14.299], [8.476, 10.315, 18.704], [9.206, 0.329, 12.914], [2.426, 2.081, 14.175], [8.544, 5.091, 19.944], [1.742, 9.552, 15.908], [5.041, 7.173, 19.723], [10.043, 5.225, 16.312]]}, "structure_after_r2SCAN": {"cell_angstrom": [10.5, 10.5, 29.0], "elements": "O Si O Si O O O Si O O Si Si O O Si Si O Si O Si O O O O O O Si O O Si Si O Si O O O O O O O O O Si O Si Si Si Si O O O O O O O O Si Si O O O O Si Si O O Si O O O O Si O O Hf O Hf O O O O O O O Hf Hf O Hf O O O O O O O O O O O Hf O Hf O O O Hf Hf O Hf O Hf O O O O Hf O O O O O Hf Hf Hf O Hf O Hf O O O O O Hf Hf O Hf Hf Hf O Hf O Hf O O O Sn Sn O O O O O Sn Be Be Sn O O Be O O O Be", "tags": "10011010111001110001011000111001110010000001100101111000100010110011111012112111111111122212211122222221211122212221212122211111222121122221112211111111111111111111", "positions_angstrom": [[6.389, 2.013, 12.771], [8.084, 5.656, 6.834], [2.458, 1.23, 8.03], [2.886, 3.462, 11.638], [4.13, 6.455, 10.234], [4.621, 7.228, 5.739], [2.362, 2.964, 10.142], [8.967, 0.831, 7.418], [3.554, 7.547, 12.554], [3.948, 4.997, 15.426], [2.562, 5.588, 15.963], [7.81, 8.662, 7.035], [7.625, 8.585, 8.668], [6.912, 8.589, 16.01], [3.004, 6.508, 11.461], [7.857, 8.45, 10.271], [8.011, 5.58, 8.462], [2.859, 3.557, 6.001], [8.404, 7.239, 6.507], [0.556, -0.25, 12.744], [5.014, 1.647, 7.476], [9.083, 7.343, 14.25], [9.181, 2.814, 12.44], [6.356, 9.006, 6.403], [0.539, 3.223, 8.198], [4.599, 8.04, 8.202], [5.951, 2.852, 11.393], [9.442, 4.616, 10.591], [6.869, 6.053, 14.95], [5.016, 5.669, 6.153], [3.93, 6.607, 8.628], [6.598, 8.859, 11.173], [1.204, 7.396, 9.406], [2.565, 5.033, 11.858], [9.648, 1.973, 6.469], [4.716, 5.544, 7.731], [9.171, 9.328, 10.602], [10.43, 6.488, 9.186], [6.643, 5.344, 6.069], [5.637, 10.237, 8.992], [2.336, 6.854, 8.386], [2.965, 3.714, 7.612], [6.07, 1.26, 8.623], [7.063, 3.96, 11.185], [5.992, 7.367, 15.47], [10.417, 3.417, 6.68], [4.815, 8.59, 6.673], [8.483, 5.903, 14.4], [9.85, 0.458, 8.712], [8.235, 6.923, 10.622], [1.522, 4.385, 16.334], [1.825, 6.51, 14.873], [1.67, 7.207, 10.916], [3.967, 4.629, 5.406], [7.546, 1.38, 7.976], [0.984, 8.976, 9.278], [5.702, 1.742, 14.315], [3.644, 0.997, 6.888], [3.87, 9.921, 6.458], [9.304, 4.615, 6.449], [4.506, 3.438, 11.598], [1.226, 3.705, 5.697], [9.028, 5.884, 9.691], [8.526, 4.166, 11.838], [8.76, 9.914, 6.63], [3.258, 1.998, 5.641], [10.436, 10.033, 9.907], [5.469, 6.644, 16.883], [5.951, 2.006, 10.036], [8.29, 5.265, 12.943], [2.373, 2.676, 12.896], [2.073, 2.758, 8.564], [2.209, 1.944, 15.894], [3.781, 8.359, 21.696], [8.941, 3.193, 18.3], [9.112, 7.116, 19.968], [2.029, 7.245, 21.981], [4.134, 4.167, 17.972], [5.783, 9.489, 19.845], [9.011, 1.73, 19.867], [10.585, 7.542, 18.117], [10.012, 4.84, 17.689], [6.314, -0.216, 17.624], [9.328, 4.851, 15.262], [3.963, 0.067, 19.453], [3.514, 5.731, 19.215], [5.517, 1.61, 19.86], [10.78, 9.832, 23.084], [9.028, 3.43, 23.51], [5.527, 3.429, 23.517], [0.775, -0.288, 17.633], [9.031, 0.624, 23.459], [2.031, 8.684, 23.508], [1.996, 9.775, 19.645], [7.868, 1.622, 17.607], [7.686, 7.393, 18.181], [10.779, 8.359, 21.694], [9.028, 8.681, 23.51], [5.529, 5.872, 23.46], [3.781, 4.579, 23.086], [10.776, 0.582, 21.499], [3.781, 9.828, 23.086], [2.026, 5.873, 23.453], [10.784, 2.236, 17.968], [2.025, 0.625, 23.456], [10.853, 0.65, 19.357], [10.722, 5.834, 19.323], [7.005, 0.737, 14.754], [7.279, 9.83, 23.086], [3.782, 3.11, 21.695], [9.028, 1.994, 21.984], [9.705, 9.501, 15.583], [7.275, 3.11, 21.696], [3.781, 0.582, 21.504], [5.53, 8.68, 23.513], [1.878, 8.49, 17.943], [7.274, 5.833, 21.504], [1.507, 0.563, 13.799], [7.277, 8.361, 21.694], [1.891, 4.512, 19.245], [10.779, 5.832, 21.5], [9.028, 7.245, 21.984], [7.278, 4.578, 23.088], [5.868, 8.364, 18.106], [2.732, 6.498, 17.364], [0.82, 0.44, 15.797], [4.704, 7.992, 14.771], [5.554, 4.53, 16.516], [2.032, 3.431, 23.51], [3.78, 5.833, 21.502], [5.533, 0.623, 23.462], [5.944, 3.03, 15.26], [9.03, 5.87, 23.454], [2.316, 2.878, 17.86], [8.043, -0.138, 16.468], [10.78, 3.108, 21.695], [5.529, 7.242, 21.985], [2.031, 1.994, 21.982], [10.78, 4.579, 23.083], [7.09, 4.389, 17.975], [7.17, 0.559, 19.356], [3.896, 8.831, 18.223], [5.528, 1.992, 21.986], [7.278, 0.584, 21.502], [3.539, 1.299, 17.944], [4.242, 1.174, 14.178], [8.605, 1.547, 13.757], [4.786, 9.382, 10.564], [1.975, 1.859, 19.812], [0.8, 0.131, 11.176], [2.044, 7.047, 19.792], [9.532, 1.525, 15.499], [0.806, 8.733, 13.374], [7.446, 5.805, 19.408], [9.964, 8.497, 14.422], [9.102, 8.121, 18.621], [2.744, 8.132, 14.284], [8.838, 9.752, 18.604], [9.474, -0.023, 13.018], [2.746, 1.707, 14.041], [8.99, 4.511, 19.87], [2.116, 9.187, 15.857], [5.49, 6.603, 19.639], [10.472, 4.761, 16.235]]}, "run_times": ["melt and quench of 2 cells with the learned potential PET-MAD, 64 runs (164 atoms): 2,167 to 7,486 s each on 4 vCPUs (AMD EPYC, Intel Xeon).", "r²SCAN relaxation, 128 runs (164 atoms): 135 to 988 s each on 16 vCPUs (AMD EPYC, Intel Xeon).", "HSE06 single point, 4 runs (164 atoms): 730 to 1,393 s each on 16 vCPUs (AMD EPYC, Intel Xeon)."]}